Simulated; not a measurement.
{"formula": "Sr2Zn4AlSi3", "space_group": "P-4m2", "property": "surface energy and work function", "of": {"face": "(0 0 1)", "terminations": ["half a plane of Sr, with Si at 1.19 Å beneath it as cut", "half a plane of Sr, with Zn at 1.27 Å beneath it as cut"]}, "method": {"name": "r²SCAN on a slab", "program": "dft", "known_error": "In our r²SCAN tests, work functions were 0.2 eV too low on average and up to 0.7 (37 faces of 16 crystals), and five elements' mean surface energies within 21% of measurement; compounds' are untested."}, "notes": ["The surface stress is rough: in our test on one face of a metal, it went from 0.8 to 1.9 N/m with the mesh and the thickness.", "The cut leaves half of one plane on each side, and a face that ends in a whole plane can have very different values.", "The cut breaks 22.3 Sr–Zn (3.25 to 3.36 Å), 16.7 Sr–Si (3.22 to 3.47 Å), 5.6 Sr–Al (3.47 Å) and 5.6 Zn–Si (2.46 Å) bonds per nm², for the two new faces together.", "The slab's two sides differ, so its energy and stress are their means, and any pair of numbers is in the order of the terminations.", "The slab is bare and stoichiometric. A learned potential (PET-OMat) chose its cut and starting positions, from which r²SCAN relaxed it, with its middle held. A reconstruction may have been missed, and no other thickness was tried."], "values": {"mean_surface_energy_J_per_m2": 1.3, "work_function_eV": [2.57, 2.22], "mean_tensile_surface_stress_averaged_over_directions_N_per_m": 1.2, "outer_atoms_move_out_from_slab_middle_A": [{"Sr": -0.09}, {"Sr": -0.17}]}, "structure": {"cell": {"a": 4.236, "c": 10.713}, "sites": [["Sr", "2g", 0, 0.5, 0.2431], ["Zn", "1a", 0, 0, 0], ["Zn", "1b", 0.5, 0.5, 0], ["Zn", "2g", 0, 0.5, 0.6387], ["Al", "1c", 0.5, 0.5, 0.5], ["Si", "1d", 0, 0, 0.5], ["Si", "2g", 0, 0.5, 0.8683]], "relaxed_in": "r²SCAN", "starting_structure": "a calculated one from the Alexandria database", "slab": {"atoms": 20, "thickness_A": 10.7, "surface_cell": {"a": 5.99, "b": 5.99, "gamma": 90.0}}}, "ground_state": {"method": "r²SCAN", "program": "dft", "energy_above_hull_meV_per_atom": 17, "magnetic_order": "none"}, "notes_on_the_results": {"notes": ["Another cut of this face gives 1.1 J/m², as the mean of its two sides."]}, "run_times": {"this_property": ["The learned potential PET-OMat, first guess at the structure, which DFT may not use (10 atoms): 31 s on 4 vCPUs (AMD EPYC).", "The learned potential PET-OMat, screening and relaxations of candidate slabs, 3 runs (at most 112 atoms): from 24 s (1 face) to 6.6 min (13 faces) on 16 vCPUs (AMD EPYC), summing to 7.6 min.", "r²SCAN relaxation in a fixed cell, 4 runs (cell with vacuum): from 12 s (10 atoms, 81 k-points, 4 steps) to 78 s (30 atoms, 36 k-points, 5 steps) on 16 vCPUs, summing to 3.0 min.", "r²SCAN single point, 7 runs: from 7 s (10 atoms, 1,183 k-points) to 87 s (40 atoms, 50 k-points, cell with vacuum) on 16 vCPUs, summing to 5.0 min.", "r²SCAN single point (10 atoms, 169 k-points, cell with vacuum): 46 s on 4 vCPUs (Intel Xeon).", "Together these used 4.2 vCPU-hours.", "These runs were for 4 cuts of its faces together."]}}